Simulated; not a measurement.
{"property": "capture of carriers at a defect's level", "host": "wurtzite GaN", "formula": "GaN", "space_group": "P6_3mc", "defect": "Ca on a site of Ga next to Li on a site of Ga", "symbol": "Ca_Ga–Li_Ga", "level": "(0/-1)", "method": "Every value is calculated by DFT, and not measured, in our plane-wave PAW DFT code. Each is under its method's name: the screened hybrid HSE06; DD-r²SCAN, which is r²SCAN with a share of 1/ε∞ = 0.184 of unscreened exact exchange; the middle-range hybrid HISS; or plain r²SCAN, whose gap is too narrow. The cell has 156 sites, on r²SCAN's lattice, with one mean-value k-point and smooth cutoffs centred on 480 eV (HSE06 and HISS) and 510 eV (DD-r²SCAN and r²SCAN). Each charge's start came from a search of many sites, shapes and spins in r²SCAN and HSE06, on an earlier build. HSE06 relaxed those starts. To find two states that a downhill path joins, one charge's structure is then given the other charge and relaxed. Each method relaxed both states at those spins, and followed each along the line through the minima, with closed shells kept unpolarised. Lower electronic states were searched for at both minima's structures, and not at the other points. The points take a looser SCF tolerance than the default, which moved a test's energy by under 0.2 meV. Where the carrier leaves its orbital on the defect, the difference of the two curves is extended as a straight line. Levels have Kumagai and Oba's correction (Phys. Rev. B 89, 195205), and count from that method's own band edges. The ions beyond the cell are added, as a second vibration that a point charge displaces, to the relaxation energies, Huang–Rhys factors, light, barriers and cross-sections. Cross-sections follow Alkauskas, Yan and Van de Walle (Phys. Rev. B 90, 075202), on each method's anharmonic curves. All take HSE06's electron–phonon coupling with the bands within 26 meV of the edge, uncorrected for the cell's charge, and a point charge's Sommerfeld factor at HSE06's harmonic mean mass. That analysis is by our own code. There is no spin–orbit coupling, dispersion term, vibrational entropy or narrowing of the gap by vibrations.", "lab_check": {"result": "This kind missed most of the marks that were set before it was compared with measurements. Only its levels passed. The figures are HSE06's, mostly for Si, Ge and GaN, and no gate oxide or silicon nitride was checked.", "levels": "Passed in HSE06 and DD-r²SCAN, and missed in the other two. 55 of 57 were found, and missed by 0.13 eV on average (10% of the gap), and by up to 0.67. DD-r²SCAN's missed by 0.13, HISS's by 0.18 and r²SCAN's by 0.28. Differences within a host missed by 0.14 eV, which is 90% of their mean size, though those over 0.2 eV had the right sign in 93% of pairs. The only three in oxides (Ga₂O₃ and ZnO) were all about 0.4 eV too shallow (34 to 71% of their depth). HSE06's gaps of GaN and AlN are 8% too narrow, and the other hybrids' 5 to 16% too wide. Oxides' gaps may be further off.", "relaxation_energies": "Missed. 20 were too large by 0.17 eV on average (53% of the measured mean), as an offset and not a factor, and the other hybrids' were larger still. In GaN about 0.07 eV of that comes from how the measured ones are defined. Changes within a host were good to 28%, and those over 0.1 eV had the right sign in 96% of pairs. Ten phonon energies were 37% too low, largely as they leave out the ions beyond the cell.", "light": "Missed. All 16 energies were too low, by 0.45 eV on average (17%; DD-r²SCAN's missed by 12% and HISS's by 11%) and by up to 1.3 in ZnO, though changes over 0.2 eV within a host all had the right sign. Ten widths in GaN were within 11% on average, but their order was unreliable.", "cross_sections": "Missed badly. 30 of 44 got a value. The 16 that release under three times their relaxation energy were off by a median factor of 10, and by up to 10⁵. The other 14 were off by a median factor of about 6,000, and by up to 10¹⁰ or more, nearly all too low, as were all 7 at attractive centres.", "barriers": "Missed. The cross-sections' own had a value for only 11, which missed by 0.02 eV on average, or as much as their size. Of the 16 classical barriers on the curves, 8 were under 0.1 eV, and the rest were 0.12 to 2.3 eV. So a high barrier or a small cross-section here doesn't show that the real capture is slow."}, "known_error": "A random sample, of 69 levels of 25 defects, was repeated in HSE06 in a cell about twice as large, at one k-point. In gaps over 2 eV the levels moved by 0.3% of the gap on average, the relaxation energies by 1.5% of their mean and the barriers by 5% of theirs. In narrower gaps those were 1.3%, 7% and 27%, the last mostly in a few cases. Cross-sections typically moved under twofold, but at worst by over 10⁵ (in Ge). By the later, fuller set of those repeats, about one in nine distances between the minima, and one in seven Huang–Rhys factors, moved by 10% or more. Searching 26 crossings in all coordinates changed their barriers by about 20% of their mean, and lowered 5 by over 0.1 eV. In a small cell, VASP's HSE06 repeated 172 sums of the two relaxation energies to 0.3% of their mean in the wider gaps, and to 0.5% in the narrower. In one more it ended in another electronic state, and was 55% higher. A barrier that rests on an extended curve is rough. Searching 61 defects again, with three times the random moves, found a lower state at 7 of their 183 stable charges (4%).", "definitions": "Q is the mass-weighted distance along the straight line from the higher charge's minimum (x = 0) to the lower's (x = 1). A charge's relaxation energy is its energy at the other's structure above its own minimum. Its phonon energy is from the cell's curvature along Q about that minimum, and its Huang–Rhys factor counts the phonons in its relaxation. A barrier on the curves is the least classical energy at which the two states meet, with the carrier at its band's edge. Tunnelling or a crossing off the line can make a real activation energy far lower, and a repulsive centre's field adds to it. Marcus's is (released − λ)²/4λ, for the mean relaxation energy λ, where the two are within twofold. A capture is inverted if it releases more than the final charge's relaxation energy. Light's energies are vertical ones, between the level and that band's edge. They're given where they lie in the gap and both charges keep the carrier on the defect, and don't show that it glows. A width is at half height, for a Gaussian. It takes one vibration along the line for all those in the cell, and so is narrower than they would give wherever soft and stiff ones both take part. A cross-section is for direct capture by many phonons alone, into one final structure, and is the coefficient over √(3kT/m), with the density-of-states mass. It leaves out capture through excited or hydrogen-like states, other vibrations, Auger capture and light, so a real one can be far larger. The carrier is taken to be in its band, though many oxides trap holes by themselves. A host's atom between the sites, with an empty site beside it, has sometimes just swung aside by about 1 Å, with its bonds whole. A small v is a vacancy.", "notes_with_values_in_HSE06_unless_they_name_another_method": ["Some of these results are doubtful; see the notes after them."], "band_gap_eV": {"HSE06": 3.21, "DD-r²SCAN": 3.69, "HISS": 4.06, "r²SCAN": 2.36}, "level_above_valence_band_eV": {"HSE06": 0.47, "DD-r²SCAN": 0.76, "HISS": 0.84, "r²SCAN": 0.16}, "distance_between_the_minima_u½Å": {"HSE06": 1.88, "DD-r²SCAN": 1.94, "HISS": 2.02, "r²SCAN": 0.69}, "longest_move_of_an_atom_Å": {"HSE06": 0.15, "DD-r²SCAN": 0.14, "HISS": 0.14, "r²SCAN": 0.05}, "part_of_each_relaxation_energy_from_ions_beyond_the_cell_eV": 0.14, "states": [{"charge": 0, "net_spin_μB": 1, "structure_in_HSE06": "One Ca lies 0.30 Å from a 4-fold site of Ga, with 5 N at 2.19 to 2.89 Å. Those two atoms are 2.98 Å apart.", "relaxation_is_a_rough_one_from_an_extended_curve_in": "HSE06 and DD-r²SCAN", "relaxation_energy_eV": {"HSE06": 0.45, "DD-r²SCAN": 0.54, "HISS": 0.68, "r²SCAN": 0.17}, "phonon_energy_meV": {"HSE06": 30, "DD-r²SCAN": 31, "HISS": 33, "r²SCAN": 21}, "Huang_Rhys_factor": {"HSE06": 12.0, "DD-r²SCAN": 14.0, "HISS": 18.0, "r²SCAN": 2.8}}, {"charge": -1, "net_spin_μB": 2, "structure_in_HSE06": "One Ca lies on a 4-fold site of Ga, with 5 N at 2.21 to 2.96 Å. Those two atoms are 2.99 Å apart.", "relaxation_energy_eV": {"HSE06": 0.61, "DD-r²SCAN": 0.66, "HISS": 0.75, "r²SCAN": 0.19}, "phonon_energy_meV": {"HSE06": 34, "DD-r²SCAN": 35, "HISS": 36, "r²SCAN": 30}, "Huang_Rhys_factor": {"HSE06": 15.0, "DD-r²SCAN": 16.0, "HISS": 18.0, "r²SCAN": 3.2}}], "electron_capture": {"reaction": "Ca_Ga–Li_Ga(0) + e⁻ → Ca_Ga–Li_Ga(-1)", "centre": "neutral", "energy_released_eV": {"HSE06": 2.74, "DD-r²SCAN": 2.93, "HISS": 3.22, "r²SCAN": 2.21}, "barrier_rests_on_an_extended_curve_in": "HSE06, DD-r²SCAN, HISS and r²SCAN", "barrier_on_the_curves_eV": {"r²SCAN": "over 2.5"}, "Marcus's_barrier_eV": {"HSE06": 2.31, "DD-r²SCAN": 2.27, "HISS": 2.19, "r²SCAN": "over 2.5"}, "emitted_light_eV": {"HSE06": 2.13, "DD-r²SCAN": 2.28, "HISS": 2.47, "r²SCAN": 2.01}, "its_width_at_0_K_eV": {"HSE06": 0.4, "DD-r²SCAN": 0.41, "HISS": 0.44, "r²SCAN": 0.29}, "absorbed_light_that_frees_the_carrier_eV": {"HISS": 3.9}, "doubts_on_the_cross_section": "In HSE06 the capture releases over three times its relaxation energy, where one vibration gives far too little, and other routes usually take over. The coupling along the line is very weak, as it is where symmetry forbids it, so other vibrations, or a band just past the edge, may carry the capture.", "direct_multiphonon_cross_section_at_300_K_cm²": {"HSE06": "under 1e-24", "DD-r²SCAN": "under 1e-24", "HISS": "under 1e-24", "r²SCAN": "under 1e-24"}, "in_HSE06": {"coupling_eV_per_u½Å": 0.0004, "coupling_taken_at": "Ca_Ga–Li_Ga(0)", "Sommerfeld_factor_at_300_K": 1.0}}, "hole_capture": {"reaction": "Ca_Ga–Li_Ga(-1) + h⁺ → Ca_Ga–Li_Ga(0)", "centre": "attractive", "energy_released_eV": {"HSE06": 0.47, "DD-r²SCAN": 0.76, "HISS": 0.84, "r²SCAN": 0.16}, "barrier_rests_on_an_extended_curve_in": "HSE06, DD-r²SCAN and HISS", "barrier_on_the_curves_eV": {"HSE06": 0.0, "DD-r²SCAN": 0.03, "HISS": 0.01, "r²SCAN": 0.0}, "Marcus's_barrier_eV": {"HSE06": 0.0, "DD-r²SCAN": 0.01, "HISS": 0.01, "r²SCAN": 0.0}, "emitted_light_eV": {"HISS": 0.16}, "absorbed_light_that_frees_the_carrier_eV": {"HSE06": 1.08, "DD-r²SCAN": 1.42, "HISS": 1.59, "r²SCAN": 0.35}, "doubts_on_the_cross_section": "A value over 3.2e-14 cm² passes what s-wave scattering allows at 300 K, so it only shows that the capture is very fast.", "direct_multiphonon_cross_section_at_300_K_cm²": {"HSE06": 3.9e-13, "DD-r²SCAN": 2.1e-13, "HISS": 2.9e-13, "r²SCAN": 8.9e-14}, "its_range_among_the_hybrids_in_decades": 0.3, "in_HSE06": {"coupling_eV_per_u½Å": 0.046, "coupling_taken_at": "Ca_Ga–Li_Ga(0)", "Sommerfeld_factor_at_300_K": 12.0, "coefficient_at_300_K_cm³_per_s": 3.9e-06, "cross_section_cm²": {"150 K": 8.3e-13, "450 K": 2.4e-13}, "its_activation_energy_near_300_K_eV": -0.03}}, "agreement_between_methods": {"the_level_lies": {"in the gap's lower half": "HSE06, DD-r²SCAN, HISS and r²SCAN"}, "the_lower_barrier_on_the_curves_is": {"the hole's": "HSE06, DD-r²SCAN, HISS and r²SCAN"}, "the_electron's_capture_is": {"inverted": "HSE06, DD-r²SCAN, HISS and r²SCAN"}, "the_hole's_capture_is": {"inverted": "HSE06, DD-r²SCAN and HISS", "not inverted": "r²SCAN"}, "range_of_λ_among_the_hybrids_as_percent_of_its_mean": 30}, "atoms_in_HSE06": {"orbital_that_takes_the_carrier": "By Löwdin's projections at x = 0.5 and one k-point, which can make like atoms differ, it has 58% on N5 (mostly p), 6% on N10 (mostly p) and 6% on N9 (mostly p), and 7% on the half of the atoms that is furthest from the defect.", "bonds_and_near_distances_that_change_most_Å_from_0_to_-1": ["Ga1–N5 1.997 → 1.912", "N2–Ca1 2.890 → 2.962", "Ga2–N5 1.957 → 1.885", "Ga3–N5 1.950 → 1.881", "N5–Ca1 2.271 → 2.209", "N8–Ga2 1.929 → 1.963"], "columns": "atom | place at x = 0, in Å from the defect's middle | move to x = 1, in Å | moments at x = 0 and 1, in μB | Bader charges likewise", "nearest_atoms": ["Li1 | 0.74 -0.46 -1.21 | -0.01 -0.02 0.00 | 0.03 0.03 | 0.87 0.87", "Ca1 | -0.74 0.46 1.21 | 0.07 0.03 0.05 | 0.01 0.07 | 1.48 1.47", "N1 | 0.84 -2.30 -1.77 | 0.00 -0.01 -0.01 | 0.05 0.04 | -1.73 -1.73", "N2 | -0.85 0.60 -1.67 | 0.00 0.00 -0.02 | -0.01 0.02 | -1.75 -1.76", "N3 | 1.17 -0.56 0.76 | 0.04 -0.02 -0.03 | 0.73 0.73 | -1.32 -1.32", "N4 | -0.77 2.61 0.78 | 0.00 0.03 -0.01 | -0.01 0.01 | -1.74 -1.74", "N5 | -2.71 -0.56 0.72 | 0.12 0.07 0.04 | -0.66 0.01 | -1.33 -1.74", "N6 | 2.63 0.66 -1.82 | 0.00 0.00 0.00 | 0.70 0.70 | -1.28 -1.29", "N7 | -0.77 0.53 3.51 | 0.01 0.01 0.05 | 0.00 0.00 | -1.73 -1.74", "Ga1 | -2.41 -0.38 -1.24 | 0.01 0.00 0.11 | -0.02 0.00 | 1.66 1.67", "Ga2 | -2.40 -2.32 1.52 | -0.02 0.09 -0.04 | -0.02 0.00 | 1.67 1.68", "Ga3 | -4.07 0.59 1.52 | 0.07 -0.06 -0.04 | -0.02 0.00 | 1.68 1.69", "N8 | -0.77 -3.12 0.85 | -0.01 0.00 0.00 | 0.00 0.00 | -1.69 -1.69", "N9 | -3.99 -3.16 0.84 | 0.00 -0.01 0.01 | -0.05 0.00 | -1.67 -1.69", "N10 | -5.59 -0.38 0.84 | -0.02 0.01 0.01 | -0.06 0.00 | -1.66 -1.69"]}, "curves_in_HSE06": {"columns": "x | Q in u½Å | the cell's energy in eV above its own minimum, of Ca_Ga–Li_Ga(0) | of Ca_Ga–Li_Ga(-1). Brackets mark a point that the curve leaves out, as one charge's electrons are changing their state there or before it, and a dash one that wasn't obtained.", "points": ["-2.58 | -4.85 | 2.585 | (3.270)", "-1.87 | -3.52 | 1.392 | (2.109)", "-1.23 | -2.30 | 0.600 | (1.348)", "-0.62 | -1.16 | 0.152 | (0.926)", "0.00 | 0.00 | 0.000 | 0.467", "0.25 | 0.47 | 0.023 | 0.266", "0.50 | 0.94 | 0.089 | 0.120", "0.75 | 1.41 | 0.180 | 0.030", "1.00 | 1.88 | (0.262) | 0.000", "1.54 | 2.90 | (0.452) | 0.145", "2.09 | 3.94 | – | 0.605", "2.66 | 5.00 | – | 1.403", "3.24 | 6.10 | – | 2.601"]}, "host_crystal": {"primitive_cell_Å": ["3.1839 0.0000 0.0000", "-1.5920 2.7574 0.0000", "0.0000 0.0000 5.1846"], "supercell_matrix": [[3, -1, 1], [-2, -3, 2], [1, -2, -2]], "nearest_image_Å": 12.6, "means_over_directions_in_r²SCAN": {"optical_permittivity": 5.43, "static_permittivity": 9.95, "mean_longitudinal_optical_phonon_meV": 91}, "masses_of_one_band_and_valley_in_HSE06": {"electron": {"density_of_states": 0.2, "harmonic_mean": 0.2}, "hole": {"density_of_states": 1.4, "harmonic_mean": 0.51}}}, "notes_on_the_results": {"notes_with_values_in_HSE06_unless_they_name_another_method": ["This Ca_Ga–Li_Ga(0) lies 1.20 eV above the lowest that was found at that charge, and so is metastable. The level between the two charges' lowest states is at 1.67 eV from the valence band's edge.", "Ca_Ga–Li_Ga(0) has opposed moments, and may be a broken-symmetry stand-in for its true spin state.", "Ca_Ga–Li_Ga(-1) is never the lowest charge (a negative U), by at least 0.33 eV: 0 and -2 are equal at 1.34 eV from the valence band's edge.", "In the search for starts Ca_Ga–Li_Ga(-1) had another spin within 0.1 eV, so its spin is undecided.", "In HSE06, DD-r²SCAN and HISS Ca_Ga–Li_Ga(-1) changes its electronic state on the way to the conduction band, probably as its remaining hole hops to the carrier's atom. Its curve is extended from before that change."]}, "run_times": ["HSE06 relaxation and search for lower electronic states in our DFT code, 4 runs (156 atoms): 24 to 47 s each on one H100.", "HSE06 in our DFT code: both charges' relaxations, the points of both curves, and the searches for lower electronic states (156 atoms): 263 s on one H100.", "HSE06 relaxation of the perfect supercell, and band edges in the primitive cell, in our DFT code (156 atoms): 19 s on one H200.", "HSE06 electron–phonon couplings with the band edges in our DFT code (156 atoms): 156 s on one H100.", "DD-r²SCAN in our DFT code: both charges' relaxations, the points of both curves, and the searches for lower electronic states (156 atoms): 360 s on one H100.", "DD-r²SCAN relaxation of the perfect supercell, and band edges in the primitive cell, in our DFT code (156 atoms): 17 s on one H200.", "HISS in our DFT code: both charges' relaxations, the points of both curves, and the searches for lower electronic states (156 atoms): 369 s on one H100.", "HISS relaxation of the perfect supercell, and band edges in the primitive cell, in our DFT code (156 atoms): 28 s on one H200.", "r²SCAN in our DFT code: both charges' relaxations, the points of both curves, and the searches for lower electronic states (156 atoms): 1,494 s on 32 vCPUs (AMD EPYC 9755).", "r²SCAN relaxation of the perfect supercell, and band edges in the primitive cell, in our DFT code (156 atoms): 12 s on one H200."]}